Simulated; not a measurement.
{"formula": "Mg2PaOsO8", "space_group": "Cmmm", "property": "relaxed structure and formation energy", "method": {"name": "r²SCAN", "program": "dft", "known_error": "On compounds of Pa to Cm in our tests, with or without rVV10, it missed over 50 measured formation enthalpies by 0.07 to 0.08 eV per atom and 147 volumes by 2.2% on average. Its competing phases and elements may have used any of our builds. Put on one zero, their energies agreed within 0.13 meV per atom in nine of ten, but about one magnetic run in fifty ended in another state."}, "notes": ["A learned potential took the relaxation's first steps, and DFT finished it. No distortion of lower symmetry was looked for, except any that an order of spins or orbitals brings, so the crystal may be unstable against one.", "The values with spin–orbit coupling rest on a further run, with no atom moved and the spins started along c. All the others leave it out. With Pa to Cm we haven't tested the coupling's effect on the formation energy against measurement, and it can differ much between functionals and between programs.", "The hull is built from a list of measured and predicted phases of these elements, in the same method. Most of those were relaxed by a learned potential and then loosely by DFT, which in a few left the potential's cell as it was.", "In our tests the cohesive energies of 22 transition metals missed by 0.4 eV per atom on average, and a compound carries its elements' errors in proportion.", "In our tests the cohesive energies of Th to Cm missed by up to 1 eV per atom.", "A label such as O1 counts that element's sites, in the structure's order.", "Our list of phases has no other structure of this formula, so none was compared.", "Few compounds of Pa have been made, so a missing competing phase is likelier than usual.", "Protactinium has no stable isotope, so this crystal is radioactive.", "Its gap is called direct or indirect in the zone of the magnetic cell, which is twice as large as the crystal's primitive cell and folds its bands.", "The magnetic orders were compared without spin–orbit coupling, which is strong on Os, and can change which is lowest.", "r²SCAN can choose the wrong magnetic order, or give one to a crystal that really has none."], "caution": "Some of these results are doubtful; see the notes after them.", "structure": {"cell": {"a": 6.564, "b": 6.646, "c": 6.556}, "sites": [["Mg", "4k", 0, 0, 0.2554], ["Pa", "2b", 0.5, 0, 0], ["Os", "2c", 0.5, 0, 0.5], ["O", "4g", 0.1945, 0, 0], ["O", "4h", 0.2236, 0, 0.5], ["O", "8n", 0, 0.3049, 0.2844]], "relaxed_in": "r²SCAN", "before_relaxation": {"source": "a calculated one from the Alexandria database", "space_group": "Cmmm", "cell": {"a": 6.642, "b": 6.778, "c": 6.565}, "sites": [["Mg", "4k", 0, 0, 0.255], ["Pa", "2b", 0.5, 0, 0], ["Os", "2c", 0.5, 0, 0.5], ["O", "4g", 0.1955, 0, 0], ["O", "4h", 0.2218, 0, 0.5], ["O", "8n", 0, 0.3056, 0.2829]]}}, "values": {"formation_energy_eV_per_atom": -2.483, "energy_above_hull_meV_per_atom": 35, "cohesive_energy_eV_per_atom": 5.87, "band_gap_eV": 0.34, "gap_is_direct": false, "least_direct_gap_eV": 0.5, "density_g_per_cm3": 6.94, "volume_Å3_per_atom": 11.92, "magnetic_order": "antiferromagnetic", "kind_of_order_is_decided_in_this_method": true, "net_moment_μB_per_formula_unit": 0.0, "formation_energy_with_spin_orbit_eV_per_atom": -2.493, "band_gap_with_spin_orbit_eV": 0.29, "dimensions_of_bonding": 3, "is_polar": false, "nearest_neighbours_Å": {"Os–O": 1.81, "Pa–O": 2.01, "Mg–O": 2.04}, "neighbours": {"Mg": "6 O (2 at 2.04, 2 at 2.11 and 2 at 2.17 Å) [MgO₆ octahedron, angles 75 to 100°]", "Pa": "6 O (2 at 2.01 and 4 at 2.27 Å, the nearest two 180° apart) [PaO₆ octahedron, uneven bonds, angles 70 to 110°]", "Os": "6 O (2 at 1.81 and 4 at 1.92 Å) [OsO₆ octahedron, angles 85 to 95°]", "O1": "1 Pa at 2.01 Å and 2 Mg at 2.11 Å", "O2": "1 Os at 1.81 Å and 2 Mg at 2.17 Å", "O3": "1 Os at 1.92 Å, 1 Mg at 2.04 Å and 1 Pa at 2.27 Å"}, "shortest_distances_of_other_pairs_Å": {"Mg–Mg": 3.21, "Pa–Os": 3.28, "Mg–Os": 3.65, "Mg–Pa": 3.68}, "lowest_mixture_of_other_formulas": [{"formula": "MgPa2O6", "space_group": "C2/c", "share_of_atoms": 0.375, "formation_energy_eV_per_atom": -3.667, "structure_is_from": "our own calculations"}, {"formula": "OsO4", "space_group": "C2/c", "share_of_atoms": 0.278, "formation_energy_eV_per_atom": -1.023, "structure_is_from": "the Materials Project"}, {"formula": "MgO", "space_group": "Fm-3m", "share_of_atoms": 0.222, "formation_energy_eV_per_atom": -2.973, "structure_is_from": "the Materials Project"}, {"formula": "MgOs2O6", "space_group": "P4_2/mnm", "share_of_atoms": 0.125, "formation_energy_eV_per_atom": -1.58, "structure_is_by_analogy": true}], "energy_above_that_mixture_meV_per_atom": 35}, "notes_on_the_results": {"notes": ["Through its 6 O, Mg shares edges with 2 Mg, and corners with 4 Pa and 4 Os. Through its 6 O, Pa shares edges with 2 Os, and corners with 8 Mg. Through its 6 O, Os shares edges with 2 Pa, and corners with 8 Mg.", "The formation energy is relative to hcp Mg, tetragonal Pa, hcp Os and O₂ molecules.", "Spin–orbit coupling changes the gap by at most a third, and on average narrows the direct gaps by under a third of the least one, so the bands are taken not to be inverted by it.", "Without a U, the gap in r²SCAN of a compound with moments on an open d shell can be several times too narrow."]}, "run_times": {"relaxation_and_ground_state": ["The learned potential PET-MAD, first guess at the structure, which DFT may not use (12 atoms): 11 s on 4 vCPUs (AMD EPYC).", "r²SCAN single point, 6 runs (12 atoms): from 8 s (192 k-points, light settings) to 22 s (256 k-points, spin-polarised, light settings) on 4 vCPUs (Intel Xeon), summing to 85 s.", "r²SCAN single point, 8 runs (spin-polarised): from 11 s (24 atoms, 96 k-points, light settings) to 44 s (24 atoms, 324 k-points) on 16 vCPUs, summing to 2.5 min.", "r²SCAN relaxation, 3 runs (spin-polarised): from 12 s (12 atoms, 144 k-points, 6 steps) to 31 s (24 atoms, 72 k-points, 5 steps) on 16 vCPUs (Intel Xeon), summing to 61 s.", "r²SCAN single point with band energies, 3 runs (24 atoms, spin-polarised): from 20 s (50 k-points, bands at 13 k-points) to 42 s (324 k-points, bands at 23 k-points) on 16 vCPUs, summing to 92 s.", "r²SCAN+SOC single point with band energies, 2 runs (24 atoms, 50 k-points): 45 s (bands at 13 k-points) and 63 s (with a search for the band edges over many further k-points) on 16 vCPUs (Intel Xeon).", "Together these used 1.9 vCPU-hours."]}}